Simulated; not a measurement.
{"formula": "Ba4BiIr3O12", "space_group": "C2/m", "property": "plasma frequency and Fermi velocity", "method": {"name": "r²SCAN", "program": "The DFT code and BoltzTraP2 26.3.1", "known_error": "In our tests on 28 metals, its plasma frequencies missed the measured ones by 13% in the median and were mostly too high, most of all in the magnets Fe and FeSn, at 1.7 and 2.6 times the measured."}, "notes": ["BoltzTraP2 interpolated the bands from 265 irreducible k-points. The sums over the Fermi surface are at 300 K, without spin–orbit coupling. The plasma frequency is Drude's, unscreened. All electrons are taken to have one mean free path λ, which isn't calculated. Correlations that make electrons heavier are left out.", "These are the figures of the magnetic order that is given, and can change much with that order.", "The remaining notes are on the crystal's structure and ground state.", "The ground state's band edges weren't searched for again with spin–orbit coupling, so its gap with that may be too wide. The ground state's two gaps alone don't show whether spin–orbit coupling has inverted the bands.", "Without a U, r²SCAN can turn an insulating oxide or halide with moments into a metal.", "The magnetic orders were compared without spin–orbit coupling, which is strong on Ir, and can change which is lowest.", "r²SCAN can give a metal moments that are too large, or that the real one lacks, and can choose the wrong order."], "caution": "Some of these results are doubtful; see the notes after them.", "values": {"plasma_frequency_eV": 0.36, "rms_fermi_velocity_1e5_m_per_s": 0.68, "resistivity_times_mean_free_path_1e-16_ohm_m2": 297, "lowest_plasma_frequency_eV": 0.02, "highest_plasma_frequency_eV": 0.55, "resistivity_times_mean_free_path_along_best_axis_1e-16_ohm_m2": 139, "resistivity_times_mean_free_path_along_worst_axis_1e-16_ohm_m2": null}, "structure": {"cell": {"a": 10.283, "b": 5.903, "c": 29.777, "beta": 93.54}, "sites": [["Ba", "4i", -0.0078, 0, 0.2837], ["Ba", "4i", 0.0008, 0, 0.1297], ["Ba", "4i", 0.3238, 0, 0.9514], ["Ba", "4i", 0.3315, 0, 0.7964], ["Ba", "4i", 0.3323, 0, 0.5369], ["Ba", "4i", 0.343, 0, 0.3825], ["Bi", "2a", 0, 0, 0], ["Bi", "4i", 0.3289, 0, 0.667], ["Ir", "2c", 0, 0, 0.5], ["Ir", "4i", 0.0147, 0, 0.4153], ["Ir", "4i", 0.3185, 0, 0.2516], ["Ir", "4i", 0.3344, 0, 0.1667], ["Ir", "4i", 0.3482, 0, 0.0819], ["O", "4i", 0.1264, 0, 0.6338], ["O", "4i", 0.1628, 0, 0.4649], ["O", "4i", 0.1739, 0, 0.2024], ["O", "4i", 0.2072, 0, 0.0336], ["O", "4i", 0.4548, 0, 0.2988], ["O", "4i", 0.4961, 0, 0.1317], ["O", "8j", 0.058, 0.265, 0.9492], ["O", "8j", 0.0763, 0.2273, 0.5455], ["O", "8j", 0.0951, 0.2652, 0.7883], ["O", "8j", 0.1071, 0.235, 0.3845], ["O", "8j", 0.2243, 0.2409, 0.2825], ["O", "8j", 0.2402, 0.2703, 0.8789]], "relaxed_in": "r²SCAN", "starting_structure": "a measured one from the Crystallography Open Database"}, "ground_state": {"method": "r²SCAN", "program": "dft", "energy_above_hull_meV_per_atom": 1, "magnetic_order": "antiferromagnetic", "kind_of_order_is_decided_in_this_method": false}, "notes_on_the_results": {"notes": ["The plasma frequency is 0.55 eV along b, 0.31 along a and 0.02 normal to the ab plane, with a root mean square of 0.36. On their own k-mesh, these sums have 0.16 states per eV and atom at the Fermi level.", "The resistivity times λ is 139 × 10⁻¹⁶ Ω m² along b, 347 along a and 46000 normal to the ab plane, with a harmonic mean of 297. A product of over 999 isn't given as a value, since it is only rough, and the k-mesh's noise can make it far too low.", "A plasma frequency under 0.2 eV may be mostly the k-mesh's noise.", "In this method it has few carriers, whose number rests on a slight overlap of the bands, so these figures are only rough.", "The remaining notes are on the crystal's structure and ground state.", "The magnetic order is undecided, since the lowest states are too close to rank with confidence."]}, "run_times": {"this_property": ["r²SCAN single point with band energies, 14 runs (120 atoms, 75 k-points, spin-polarised): from 8.7 min (bands at 21 k-points) to 18 min (bands at 133 k-points) on 16 vCPUs (AMD EPYC), summing to 3.4 h.", "BoltzTraP2, band interpolation and Boltzmann transport, 4 runs (120 atoms, 42 bands): from 4 s (21 irreducible k-points) to 5 s (265 irreducible k-points) on 4 vCPUs (Intel Xeon), summing to 18 s.", "Together these used 55 vCPU-hours."]}}